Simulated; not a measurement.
{"formula": "Bi2TeSe2", "space_group": "R-3m", "property": "point defect", "of": {"defect": "Ni on Bi's site"}, "method": {"name": "r²SCAN+rVV10 supercell at one k-point, searched from several starting structures in PBEsol, corrected for its size, and set against HSE06's band edges", "program": "VASP 6.6.1, with our DFT code for the band edges and the permittivity, and pydefect 0.10.1 for the correction", "known_error": "Twenty-nine levels of Ti to Cu, nearly all in tetrahedral semiconductors, were 0.2 eV from measured ones on average, but both in gaps of over 3.5 eV were 0.8 too high; formation energies were 0.5 eV off for Schottky and Frenkel pairs, nearly all in halides, and a like calculation of neutral oxygen vacancies was 0.8 eV off."}, "notes": ["Charges from +1 to −3 were calculated, in a supercell of 50 atoms whose images lie 11.2 Å apart. There, at one mean-value k-point, away from Γ, VASP relaxed 25 defect structures with PBEsol, and then, with r²SCAN+rVV10, the best at each charge that the defect held. A relaxation stops, often at its first step in the second functional, once it is predicted to gain under 4 meV more in the first or 8 meV in the second, and that gain is counted. One that runs out of steps may have up to 50 meV left. The size correction (after Kumagai and Oba) uses a static permittivity of 16 to 104 by axis.", "The remaining notes are on the crystal's structure and ground state.", "The ground state's two gaps alone don't show whether spin–orbit coupling has inverted the bands.", "Without spin–orbit coupling, the gap in r²SCAN+rVV10 of a compound of Pb, Bi or Po can be far wider than the real one, as it is in PbTe and Bi₂Te₃.", "With spin–orbit coupling a gap in r²SCAN+rVV10 is usually too narrow, unless the bands are inverted, so it needn't be nearer the real one than the gap without."], "caution": "Some of these results are doubtful; see the notes after them.", "values": {"host_band_gap_eV": 1.19, "stable_charges": [1, -1, -3], "further_charges_may_be_stable": true, "transition_levels": [{"charges": "+1/-1", "above_valence_band_eV": 0.21, "below_conduction_band_eV": 0.98}, {"charges": "-1/-3", "above_valence_band_eV": 1.13, "below_conduction_band_eV": 0.06}], "formation_energy_with_fermi_level_at_valence_band_top_eV": {"+1": 1.05, "0": 1.28, "-1": 1.47, "-2": 2.72, "-3": 3.74}, "formation_energy_with_fermi_level_in_mid_gap_eV": 0.88, "growth_for_these_energies": {"favours_the_defect": "most", "chemical_potentials_from_elements_at_0_K_eV": {"Ni": -0.22, "Bi": -0.35}, "in_equilibrium_with": ["the phases into which the crystal would decompose, in its place", "solid Bi₂Se₃ from the Materials Project", "solid NiSe from the Materials Project", "solid NiTe₂ from the Materials Project"]}, "unpaired_electrons": {"+1": 0, "-1": 2, "-3": 0}, "capture_of_a_carrier": {"charge_before": 1, "captures": "electron", "zero_phonon_line_eV": 0.96, "relaxation_energy_eV": 0.31, "mean_phonon_energy_meV": 13, "huang_rhys_factor": 23.4, "classical_barrier_to_nonradiative_capture_eV": 0.34, "emission_peak_if_radiative_eV": 0.65, "emission_width_at_300_K_eV": 0.3}}, "structure": {"cell": {"a": 4.236, "c": 29.873}, "sites": [["Bi", "6c", 0, 0, 0.4043], ["Te", "3a", 0, 0, 0], ["Se", "6c", 0, 0, 0.2122]], "relaxed_in": "r²SCAN+rVV10", "starting_structure": "a calculated one from the Materials Project"}, "ground_state": {"method": "r²SCAN+rVV10", "program": "our DFT code", "energy_above_hull_meV_per_atom": 41, "magnetic_order": "none"}, "notes_on_the_results": {"notes": ["Aligned by the mean electrostatic potential, HSE06's valence-band top lies 0.18 eV below r²SCAN+rVV10's, and its conduction-band bottom 0.03 eV above r²SCAN+rVV10's, whose gap is 0.98 eV with the supercell's settings. These values leave out spin–orbit coupling, which narrows the ground state's gap by 0.92 eV. Unless it is said below, a deep level stays put while those edges move, so its depth changes by that edge's shift.", "The level (+1/−1) takes more than one electron at once, but there the charge 0 lies 0.02 eV higher, so near that a negative U isn't shown. The level (−1/−3) takes more than one electron at once (negative U), and there the charge −2 lies 0.11 eV higher.", "At a charge of −1, with two unpaired electrons and 76% of the atoms' spin on one Ni, it has 3 Se at 2.55 Å and 3 Te at 2.91 Å, where Bi had 3 Se at 2.87 Å and 3 Te at 3.24 Å, and lies 0.3 Å off the site. At a charge of +1, it has 3 Se at 2.44 Å and 3 Te at 2.68 Å, where Bi had 3 Se at 2.87 Å and 3 Te at 3.24 Å, and lies 0.5 Å off the site, and 3 Se atoms have moved 0.7 Å towards the defect's site. At a charge of −3, it has 2 Se at 2.33 Å, 1 Te at 2.50 Å and 2 Bi at 2.78 Å, where Bi had 3 Se at 2.87 Å and 3 Te at 3.24 Å, and lies 1.6 Å off the site.", "These energies put the crystal 41 meV per atom above its competing phases of other formulas, so it is taken as level with them, which narrows the chemical potentials' range or fixes them.", "At a charge of +1 the defect can capture an electron from the conduction-band bottom, which frees 0.96 eV. The atoms then move, by 4.3 amu^½ Å in mass-weighted distance, and give 0.31 eV to phonons, so the emission peaks at 0.65 eV. Of that relaxation, 0.05 eV is the correction for the cell's size, mostly for the ions' polarisation beyond it. The motion and its forces are only those within the cell. By the forces that set off that motion, the phonons' mean energy is 13 meV, and so the Huang–Rhys factor is 23. That makes the band 0.15 eV wide at half its height in the cold, and 0.30 eV at 300 K. The two states' parabolas cross 0.34 eV up, which is the classical barrier to capture without light. Any error in HSE06's gap passes into these energies. This capture is at the level (+1/0), 0.23 eV above the valence-band top and 0.96 eV below the conduction-band bottom. That isn't among the levels above, since the state at a charge of 0 misses being stable by 0.02 eV where it comes nearest. In that state, with one unpaired electron and 72% of the atoms' spin on one Ni, it has 3 Se at 2.44 to 2.61 Å and 3 Te at 2.68 to 2.97 Å, where Bi had 3 Se at 2.87 Å and 3 Te at 3.24 Å, and lies 0.4 Å off the site. Stiff modes rule the phonons' mean energy, so the Huang–Rhys factor is a lower bound. This isn't the light of a transition within Ni's own d or f shells, which wasn't calculated. In our tests in GaN, this method's emission peaks were 0.15 to 0.9 eV too low.", "Where Ni has a partly filled d or f shell, its levels are less sure, since r²SCAN misplaces such a shell. That near the conduction-band bottom, and at so high a charge, (−1/−3) may not lie in the gap at all, given the error of the correction for the cell's size.", "Places off the site weren't searched at a charge of −1, and so small an ion may lie lower at one. Only the nearest neighbours are listed, so longer bonds may be left out.", "The remaining notes are on the crystal's structure and ground state.", "Another structure of this formula, one from the Materials Project in space group R3m, lies 40 meV per atom below the crystal."]}, "run_times": {"this_property": ["Our DFT code, r²SCAN single point, 2 runs (5 atoms): 6 s (81 k-points) and 6 s (338 k-points) on 4 vCPUs (Intel Xeon).", "Our DFT code, r²SCAN single point with band energies, 4 runs (5 atoms): from 5 s (121 k-points, bands at 4 k-points) to 8 s (81 k-points, bands at 59 k-points) on 4 vCPUs, summing to 26 s.", "Our DFT code, HSE06 single point with band energies (5 atoms, 100 k-points, bands at 7 k-points): 65 s on 16 vCPUs (AMD EPYC).", "Our DFT code, r²SCAN DFPT Γ-point phonons, permittivity and Born charges with their ground state (5 atoms, 200 k-points, 1,350-point k-mesh for the density and further k-points of its own for the field's response): 44 s on 16 vCPUs (AMD EPYC).", "pydefect, finite-size charge corrections, 32 runs: 2 to 5 s each on 4 vCPUs, summing to 85 s.", "Its runs, timed or not, include those on the perfect crystal, and any on an element, but not those behind its hull of competing phases."]}}